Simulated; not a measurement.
{"guest": "B", "face": "Ru(10-11)", "about": "B in place of Ru, from the face inwards. That bears on whether it gathers at the face of a growing film of Ru, or is buried in it. The face was cut from the crystal with a = 2.71, c = 4.28 Å.", "method": "Plane-wave PAW DFT in VASP 6.6.1, with its usual datasets at 450 eV. rev-vdW-DF2 made the structures, from the proposals of the learned potential PET-MAD. RPBE, BEEF-vdW and r²SCAN+rVV10 are single points on those, with all lengths scaled to each one's own lattice. The face is an ideal one, in a small cell with no other defect, and energies are electronic unless they say otherwise. The slab is Ru60, 10.5 Å thick with its lowest 20 atoms held, in a cell of 0.66 nm² by 24.1 Å. Its k-mesh is 3×3 for structures and 4×4 shifted for energies, which are extrapolated from a Gaussian smearing of 0.2 eV, and have a dipole correction. The slab's runs have no spin, and each state was tested for a magnet from one start in rev-vdW-DF2. Against rev-vdW-DF2's, lengths are +0.9% in RPBE, +0.8% in BEEF-vdW, -0.3% in r²SCAN+rVV10. The guest is counted from BH3 less 3/2 H2, in the gas, and the atom that it replaces from solid Ru.", "search": "One Ru atom was replaced in each of 4 of its planes. At each site, PET-MAD relaxed 32 starts up to 1.5 Å off the site, and DFT the lowest one or two that stayed within 2.4 Å of it and left the other atoms on theirs. Any structure in which whole planes of the film had slid was set aside, even if lower, since these values are for the unfaulted film. The guest may be lower between the atoms, on top of the face, or where a neighbour has filled the site, none of which is sought here, and nor is any barrier.", "known_errors": ["Our check against measurements, mostly quoted ones, had only lone atoms in pure metals, with no halogen and only two on a lattice site. It added the interstitials' zero-point energies. For the deepest H's energy against the enthalpy of solution in the bulk, in 14 cases (H), rev-vdW-DF2 was off by a mean 0.11 eV (24% of their mean size), and by 21% in the changes between them, which met our mark. The first figure is 42% in RPBE, 52% in BEEF-vdW and 23% in r²SCAN+rVV10. For the face's state against the deepest, beside the enthalpy of segregation, in 15 cases (C, S, Si and H), rev-vdW-DF2 was off by a mean 0.29 eV (23% of their mean size), and by 56% in the changes between them, which missed our mark. The first figure is 25% in RPBE, 25% in BEEF-vdW and 30% in r²SCAN+rVV10. Those on a lattice site were off by 0.70 eV (50%) and 0.75 eV (79%), against measurements that we had marked beforehand as weak.", "In random samples, the differences between a case's states and tops moved by a mean 0.01 eV (1% of their mean size) and at most 0.10 eV, in 174 cases, with two more k-points each way in rev-vdW-DF2. Lone atoms' formation energies then moved by a mean 0.01 eV (1% of their mean size) and at most 0.14 eV, in 171 cases. The Bader charges' grid wasn't tested.", "Our DFT code, a second code with its own datasets, differed on the energies between states and tops by a mean 0.02 eV (1% of their mean size) and at most 0.14 eV, in 122 cases, and in r²SCAN+rVV10 by a mean 0.02 eV (1% of their mean size) and at most 0.15 eV, in 122 cases. It didn't repeat the formation energies.", "On lattice sites, a larger slab moved those differences in rev-vdW-DF2 by a mean 0.11 eV (13% of their mean size) and at most 0.53 eV, in 18 cases, and the formation energies by a mean 0.09 eV (5% of their mean size) and at most 0.59 eV, in 20 cases.", "Between the atoms, a larger slab moved those differences in rev-vdW-DF2 by a mean 0.08 eV (4% of their mean size) and at most 0.37 eV, in 9 cases, and the formation energies by a mean 0.05 eV (4% of their mean size) and at most 0.20 eV, in 9 cases.", "With three times the starts, on the same potential, 1 of 119 states and 1 of 15 tops were new or over 0.05 eV lower."], "sites": [{"site_under_the_outermost_atoms_Å": 0.0, "the_guest_lies": "in the site", "formation_energy_eV": {"rev-vdW-DF2": -0.84, "RPBE": -0.57, "BEEF-vdW": -0.61, "r²SCAN+rVV10": -0.85, "range": "0.28 eV, 39% of their mean size", "signs": "agree"}, "energy_over_that_at_4.4_Å_eV": {"rev-vdW-DF2": -1.72, "RPBE": -1.61, "BEEF-vdW": -1.64, "r²SCAN+rVV10": -1.82, "range": "0.21 eV, 12% of their mean size", "signs": "agree"}, "in_rev-vdW-DF2": {"move_off_the_site_Å": 0.48, "height_over_the_clean_face's_outermost_atoms_Å": -0.48, "nearest_neighbours_Å": {"Ru": [2.16, 2.32, 2.34, 2.45, 2.47]}, "bader_charge_e": -0.21, "largest_move_of_a_film_atom_Å": 0.11, "it_and_its_neighbours_Å": "B 0.00 0.00 -0.48; Ru -0.62 -0.89 -2.35; Ru -0.40 1.74 -1.96; Ru 1.80 0.16 -1.96; Ru -2.26 -0.93 -0.30; Ru -0.13 -2.46 -0.30"}}, {"site_under_the_outermost_atoms_Å": 0.3, "the_guest_lies": "in the site", "formation_energy_eV": {"rev-vdW-DF2": -0.68, "RPBE": -0.45, "BEEF-vdW": -0.48, "r²SCAN+rVV10": -0.69, "range": "0.24 eV, 42% of their mean size", "signs": "agree"}, "energy_over_that_at_4.4_Å_eV": {"rev-vdW-DF2": -1.55, "RPBE": -1.48, "BEEF-vdW": -1.52, "r²SCAN+rVV10": -1.66, "range": "0.18 eV, 12% of their mean size", "signs": "agree"}, "in_rev-vdW-DF2": {"move_off_the_site_Å": 0.57, "height_over_the_clean_face's_outermost_atoms_Å": -0.82, "nearest_neighbours_Å": {"Ru": [2.22, 2.22, 2.42, 2.42, 2.43, 2.43]}, "bader_charge_e": -0.16, "largest_move_of_a_film_atom_Å": 0.13, "it_and_its_neighbours_Å": "B 0.00 0.00 -0.82; Ru 1.62 -0.05 -2.34; Ru -0.56 1.52 -2.34; Ru -2.07 -0.62 -1.91; Ru 0.07 -2.16 -1.91; Ru 0.10 2.30 -0.02; Ru 2.14 0.83 -0.02"}}, {"site_under_the_outermost_atoms_Å": 2.3, "the_guest_lies": "in the site", "formation_energy_eV": {"rev-vdW-DF2": 0.69, "RPBE": 0.79, "BEEF-vdW": 0.76, "r²SCAN+rVV10": 0.76, "range": "0.10 eV, 13% of their mean size", "signs": "agree"}, "energy_over_that_at_4.4_Å_eV": {"rev-vdW-DF2": -0.18, "RPBE": -0.25, "BEEF-vdW": -0.27, "r²SCAN+rVV10": -0.21, "range": "0.09 eV, 40% of their mean size", "signs": "agree"}, "in_rev-vdW-DF2": {"move_off_the_site_Å": 0.78, "height_over_the_clean_face's_outermost_atoms_Å": -3.05, "nearest_neighbours_Å": {"Ru": [2.06, 2.2, 2.2, 2.25, 2.25]}, "bader_charge_e": 0.06, "largest_move_of_a_film_atom_Å": 1.31, "it_and_its_neighbours_Å": "B 0.00 0.00 -3.05; Ru 0.22 0.31 -1.03; Ru -1.93 -0.36 -4.04; Ru 0.27 -1.94 -4.04; Ru -0.38 1.78 -4.38; Ru 1.81 0.20 -4.38"}}, {"site_under_the_outermost_atoms_Å": 4.4, "the_guest_lies": "in the site", "formation_energy_eV": {"rev-vdW-DF2": 0.87, "RPBE": 1.03, "BEEF-vdW": 1.03, "r²SCAN+rVV10": 0.97, "range": "0.16 eV, 16% of their mean size", "signs": "agree"}, "in_rev-vdW-DF2": {"move_off_the_site_Å": 0.61, "height_over_the_clean_face's_outermost_atoms_Å": -4.85, "nearest_neighbours_Å": {"Ru": [2.21, 2.22, 2.39, 2.39, 2.57, 2.57]}, "bader_charge_e": -0.09, "largest_move_of_a_film_atom_Å": 0.07, "it_and_its_neighbours_Å": "B 0.00 0.00 -4.85; Ru 1.53 -0.18 -6.44; Ru -0.66 1.39 -6.44; Ru 2.13 0.69 -4.04; Ru -0.02 2.24 -4.04; Ru -0.02 -2.28 -6.03; Ru -2.16 -0.74 -6.03"}}], "doubts": ["Some of these results are doubtful; see the notes after them."], "notes_on_the_results": {"doubts": ["The state at 2.3 Å has one of the film's atoms 1.3 Å off its site, so its energy includes that rearrangement."]}, "run_times": ["rev-vdW-DF2 single points on a crystal at several volumes in VASP (2 atoms): 370 s on 16 vCPUs (AMD EPYC).", "RPBE single points on a crystal at several volumes in VASP (2 atoms): 45 s on 16 vCPUs (AMD EPYC).", "BEEF-vdW single points on a crystal at several volumes in VASP (2 atoms): 384 s on 16 vCPUs (AMD EPYC).", "r²SCAN+rVV10 single points on a crystal at several volumes in VASP (2 atoms): 132 s on 16 vCPUs (AMD EPYC).", "a search with the learned potential PET-MAD, 5 runs (60 atoms): 32 to 87 s each on 16 vCPUs (AMD EPYC, Intel Xeon).", "rev-vdW-DF2 relaxation of a slab in VASP, with the learned potential PET-MAD choosing the steps, 10 runs (60 atoms): 1,025 to 2,270 s each on 16 vCPUs (AMD EPYC, Intel Xeon).", "rev-vdW-DF2 single point on a slab in VASP, with Bader's charges by critic2, 7 runs (60 atoms): 1,001 to 1,394 s each on 16 vCPUs (AMD EPYC).", "RPBE, BEEF-vdW and r²SCAN+rVV10 single points on a slab in VASP, 5 runs (60 atoms): 3,649 to 6,116 s each on 16 vCPUs (AMD EPYC, Intel Xeon).", "rev-vdW-DF2 test for spin in VASP, 5 runs (60 atoms): 1,974 to 3,852 s each on 16 vCPUs (AMD EPYC, Intel Xeon).", "rev-vdW-DF2 relaxation of a molecule, and its single points in four functionals, in VASP, 2 runs (2 to 4 atoms): 132 to 462 s each on 16 vCPUs (AMD EPYC)."]}